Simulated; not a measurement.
{"formula": "Zr2Ni2Cu2GaAl", "space_group": "P-4m2", "property": "electric field gradients and quadrupole couplings", "method": {"name": "r²SCAN", "program": "our DFT code", "known_error": "In our tests on 74 crystals, 83 quadrupole couplings of various elements lay typically 10% from the measured ones, and within 25% four times in five, though small ones can be far off."}, "notes": ["The gradients are for atoms at rest. Vzz is the tensor's principal value of largest size. A coupling is the size of eQVzz/h, for the isotope's tabulated quadrupole moment Q (Stone, IAEA, INDC(NDS)-0833, 2021). A site's number counts its element's sites in the structure's order.", "The gradient at Ni is less sure than the known error says. In our repeats of gradients over 0.3 × 10²¹ V/m² that passed our other checks, our DFT code's and VASP's sizes differed by over a quarter at 17 of 48 sites of Ni and 12 of 44 of Ir, against 4% of all others."], "caution": "Some of these results are doubtful; see the notes after them.", "values": {"sites": {"Zr1": {"Vzz_1e21_V_per_m2": -1.97, "asymmetry": 0.0, "isotope": "91Zr", "quadrupole_coupling_size_MHz": 8.4, "highest_NQR_line_MHz": 2.52}, "Zr2": {"Vzz_1e21_V_per_m2": 2.04, "asymmetry": 0.0, "isotope": "91Zr", "quadrupole_coupling_size_MHz": 8.68, "highest_NQR_line_MHz": 2.6}, "Ni": {"Vzz_1e21_V_per_m2": 0.34, "asymmetry": 0.94, "isotope": "61Ni", "quadrupole_coupling_size_MHz": 1.35, "highest_NQR_line_MHz": 0.765}, "Cu": {"Vzz_1e21_V_per_m2": -0.37, "asymmetry": 0.97, "isotope": "63Cu", "quadrupole_coupling_size_MHz": 1.96, "highest_NQR_line_MHz": 1.12}, "Ga": {"Vzz_1e21_V_per_m2": 0.26, "asymmetry": 0.0, "isotope": "69Ga", "quadrupole_coupling_size_MHz": 1.09, "highest_NQR_line_MHz": 0.544}, "Al": {"Vzz_1e21_V_per_m2": -0.06, "asymmetry": 0.0, "isotope": "27Al", "quadrupole_coupling_size_MHz": 0.223, "highest_NQR_line_MHz": 0.067}}}, "structure": {"cell": {"a": 4.332, "c": 6.132}, "sites": [["Zr", "1a", 0, 0, 0], ["Zr", "1c", 0.5, 0.5, 0.5], ["Ni", "2g", 0, 0.5, 0.2536], ["Cu", "2g", 0, 0.5, 0.7481], ["Ga", "1b", 0.5, 0.5, 0], ["Al", "1d", 0, 0, 0.5]], "relaxed_in": "r²SCAN", "starting_structure": "a calculated one from the Open Quantum Materials Database"}, "ground_state": {"method": "r²SCAN", "program": "our DFT code", "energy_above_hull_meV_per_atom": 42, "magnetic_order": "none"}, "notes_on_the_results": {"notes": ["At Cu, a coarser mesh of k-points changes the gradient by 7%.", "By Löwdin's projections, Cu's d orbitals hold 9.68 electrons, and dxy + dx²−y² − (dxz + dyz)/2 − dz² is 0.00, with z along the axis of Vzz. These counts move charge from anions to cations, so they compare only between sites with like neighbours, and to about 0.03 electron. A positive imbalance makes Vzz more positive, but uneven p orbitals, which aren't counted, often outweigh it.", "At Zr1, Zr2, Ni, Ga and Al, a coarser mesh of k-points may change the gradient by up to a quarter, or by 0.04 × 10²¹ V/m² where it is small.", "Where the asymmetry is near 1, Vzz's sign and axis say little."]}, "run_times": {"this_property": ["Our DFT code, r²SCAN single point with electric field gradients (8 atoms, 3,528 k-points): 34 s on 16 vCPUs (AMD EPYC).", "Our DFT code, r²SCAN single point with electric field gradients (8 atoms, 1,694 k-points): 54 s on 4 vCPUs (AMD EPYC).", "Our DFT code, r²SCAN single point (8 atoms, 768 k-points): 38 s on 4 vCPUs (AMD EPYC).", "Together these used 15 vCPU-minutes."]}}